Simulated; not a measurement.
{"formula": "Ba3CaRu2O9", "space_group": "P-3m1", "property": "effective masses", "method": {"name": "r²SCAN without spin–orbit coupling or phonons, as the bare bands' conductivity masses, averaged over each edge's carriers at 300 K", "program": "The DFT code and BoltzTraP2 26.3.1"}, "notes": ["A carrier's mass is the harmonic mean over directions.", "The distance to the next band is the least at one k-point, among the states within 0.1 eV of the edge.", "The moments are held in their order, which a real crystal may have lost at 300 K. Another order, even of nearly the same energy, can halve or double a heavy mass.", "The remaining notes are on the crystal's structure and ground state.", "r²SCAN can choose the wrong magnetic order, or give one to a crystal that really has none."], "caution": "Some of these results are doubtful; see the notes after them.", "structure": {"cell": {"a": 5.813, "c": 7.162}, "sites": [["Ba", "1a", 0, 0, 0], ["Ba", "2d", "1/3", "2/3", 0.3287], ["Ca", "1b", 0, 0, 0.5], ["Ru", "2d", "1/3", "2/3", 0.8381], ["O", "3e", 0.5, 0, 0], ["O", "6i", 0.1793, 0.8207, 0.687]], "relaxed_in": "r²SCAN", "starting_structure": "a calculated one from the Materials Project"}, "values": {"electron_mass_mₑ": 2.2, "electron_masses_by_direction_mₑ": {"in the ab plane": 1.8, "along c": 4.3}, "electron_density_of_states_mass_mₑ": 5.0, "effective_density_of_conduction_states_at_300_K_per_cm3": 2.8e+20, "conduction_bottom_at": "M", "distance_to_the_next_conduction_band_of_its_spin_eV": 0.18, "hole_mass_mₑ": 3.2, "hole_masses_by_direction_mₑ": {"in the ab plane": 2.9, "along c": 4.3}, "hole_density_of_states_mass_mₑ": 8.6, "effective_density_of_valence_states_at_300_K_per_cm3": 6.3e+20, "valence_top_at": "L", "distance_to_the_next_valence_band_of_its_spin_eV": 0.03}, "ground_state": {"method": "r²SCAN", "program": "dft", "energy_above_hull_meV_per_atom": 0, "magnetic_order": "antiferromagnetic"}, "notes_on_the_results": {"notes": ["The gap of these bands, 1.25 eV, is well under HSE06's, 2.57, so their edges may be other states than the real ones, or have other shapes.", "The remaining notes are on the crystal's structure and ground state.", "Without a U, the gap in r²SCAN of a compound with moments on an open d shell can be several times too narrow.", "The ground state leaves out spin–orbit coupling, which is strong on Ru, and can change or remove the moments, and with them the order and any gap."], "on_the_method": {"known_error": "We have no test on magnets or on bands as narrow as its holes', whose masses depend strongly on the functional, and whose real carriers often hop as small polarons."}}, "run_times": {"this_property": ["r²SCAN single point with band energies, 5 runs (15 atoms, 243 k-points, spin-polarised): from 20 s (bands at 38 k-points) to 1.8 min (bands at 320 k-points) on 16 vCPUs, summing to 5.3 min.", "BoltzTraP2, band interpolation and Boltzmann transport (15 atoms, 12 bands, 501 irreducible k-points): 9 s on 4 vCPUs (Intel Xeon).", "Together these used 86 vCPU-minutes."]}}